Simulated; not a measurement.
{"material": "amorphous SiO₂/largely crystalline HfO₂ with an oxide layer of Tl, at 3.6×10¹⁴ cations/cm²", "family": "thinner and thicker dipole layers between amorphous silica and largely crystalline hafnia", "design": {"dopant": "Tl", "codopant": null, "share": 50, "cations": 4}, "added_cations_1e14_per_cm2": {"Tl": 3.63}, "method": "Learned potentials made this structure. NEP89 quenched the two films, and PET-MAD relaxed them, and then, with every mass set to 25 u, melted the middle of the stack at 5000 K, held it at 3200 K for 4.5 ps, cooled it to 1400 K in 9 ps and then to 100 K, and relaxed it. r²SCAN at 500 eV (PAW, Γ point, dipole correction) then relaxed it for up to 12 steps, towards 0.12 eV/Å. Atoms tagged 0 stayed where the potentials put them, and those tagged 2 moved as one body. The undoped stacks' and crystalline oxides' values were calculated beforehand in the DFT code, with the same PAW files. A threshold shift is the vacuum step of a blank, which is the same stack with a layer of HfO₂, less this stack's. The blank's layer has as many cations as this one. What HSE06 adds to the blank is taken from a blank with eight. No cell was tested for whether bonds still join the silica to the hafnia.", "check_against_measurements": "At this dose the method failed its check. With La, Al and Y, mean shifts from the blank were 0.165 V off, where predicting no shift gives 0.166, though the three came out in the measured order. From the stack with no layer, which wasn't the check's zero, they were 0.05 V off. The measured values were interpolated or scaled from other doses, and the other elements and quantities are unchecked at this one. No measured shift was compared for Tl.", "limits": "There is no silicon channel, gate metal or fixed charge, and the layer was put at the interface by hand. The potentials have no explicit long-range electrostatics. PET-MAD's energies favour large dipoles more than r²SCAN's do, so it probably exaggerates differences between layers. The slab's free faces can set its gap. The melt's height is fixed by an assumed volume for each oxide, which the added thickness mostly repeats.", "note": "This is one small glass. Its step scatters from glass to glass by 0.6 to 1.2 V, depending on the layer, so only the mean of many is a prediction. A state's shares are as the DFT code divides it among the atoms, and another division would give other shares.", "zero_of_the_shifts": "The blank only adds HfO₂ to HfO₂, which should shift nothing, yet its vacuum step lies 0.21 ± 0.05 V from that of the stack with no layer, for an unknown cause. So the zero of these shifts is unsure by about that much, and those from the blank were mostly more negative than the measured ones.", "threshold_shift_of_all_cells_V": {"mean": -0.675, "standard_error": 0.078, "cells": 127, "mean_from_the_stack_with_no_layer": -0.463}, "r2SCAN": {"vacuum_step_hafnia_less_silica_eV": -0.21, "slab_gap_eV": 3.81, "highest_filled_state_shares": {"Si": 0.0, "O": 0.63, "Hf": 0.04, "Tl": 0.32}, "lowest_empty_state_shares": {"Si": 0.05, "O": 0.4, "Hf": 0.06, "Tl": 0.49}, "threshold_shift_V": -1.368, "largest_force_left_eV_per_angstrom": 0.066, "dopants": {"Tl": {"effective_coordination_number": 3.52, "oxygen_bond_angstrom": 2.626, "share_of_its_oxygens_on_Si": 0.6, "share_of_its_oxygens_on_Hf": 0.53}}, "Si_O_Si_bridges": 43, "oxygens_on_one_Si": 10, "O_O_bonds": 0}, "structure_from_the_learned_potentials": {"cell_angstrom": [10.5, 10.5, 28.0], "elements": "Si O O O O Si O Si O O O O O O O O Si O O O O Si Si O Si Si Si Si O O O O O O O O O Si O O O Si Si O O O Si O Si Si Si Si O O Si O O O O O O O Si Si O O Si Si O Si O O O O O O O Hf O O O O O O Hf Hf Hf Hf Hf Hf Hf O O Hf Hf Hf Hf Hf Hf Hf Hf Hf Hf O O O O O Hf O O O Hf O O Hf O O O O O O O O O O O O O Hf O O Hf O O O O O Hf O O O O O Tl Tl O Tl Tl O", "tags": "000001100110010111111111100010001000000110111110011101001001010011111110221112121112121112222121111112212212211121221112221222122211222211122112111111", "positions_angstrom": [[9.438, 1.567, 7.444], [3.667, 6.087, 7.603], [10.252, 8.343, 5.823], [7.912, 2.169, 7.596], [0.241, 3.894, 8.725], [2.115, 6.187, 11.516], [7.395, 0.225, 11.018], [0.986, 3.529, 7.351], [6.335, 0.138, 7.358], [6.721, 5.536, 11.609], [4.889, 9.818, 10.446], [3.45, 8.221, 9.126], [4.907, 9.695, 5.466], [1.242, 2.214, 10.869], [9.073, 8.654, 8.322], [0.484, 3.12, 13.265], [1.658, 6.982, 18.011], [3.812, 0.183, 16.483], [1.514, 6.016, 9.978], [3.853, 9.948, 12.731], [3.157, 7.487, 11.633], [6.251, 6.836, 10.848], [8.675, 0.374, 12.034], [1.002, 7.772, 16.768], [0.086, 5.251, 9.655], [6.342, 1.71, 7.713], [2.511, 9.424, 8.536], [1.383, 8.343, 6.027], [0.958, 6.639, 12.56], [2.467, 2.821, 7.474], [5.47, 8.047, 7.407], [5.261, 2.635, 6.897], [8.74, 1.945, 12.501], [9.355, 0.16, 6.663], [1.267, 4.969, 6.677], [10.402, 2.577, 6.588], [9.43, 6.233, 9.063], [3.481, 10.419, 5.878], [10.253, 1.352, 8.838], [1.756, 10.316, 9.678], [5.189, 6.438, 9.651], [2.72, 5.62, 6.357], [4.207, 1.088, 12.99], [9.96, 5.032, 11.175], [5.902, 1.628, 9.299], [5.599, 7.884, 11.94], [1.741, 3.032, 12.213], [7.583, 8.795, 6.078], [6.082, 9.27, 6.543], [5.868, 0.628, 10.596], [4.28, 8.775, 11.634], [8.881, 7.654, 9.597], [2.229, 6.995, 5.593], [8.959, 6.304, 13.361], [9.071, 9.065, 6.734], [2.196, 9.582, 5.308], [9.959, 9.937, 16.795], [1.453, 8.596, 7.633], [3.56, 4.339, 5.69], [7.323, 7.674, 9.95], [3.37, 10.364, 7.518], [9.612, 7.717, 11.069], [4.518, 7.212, 8.415], [3.714, 2.834, 6.377], [10.058, 0.15, 11.173], [8.491, 3.871, 14.257], [9.896, 6.455, 12.112], [9.461, 2.682, 13.776], [2.462, 5.621, 17.714], [0.587, 0.887, 10.151], [5.219, 1.527, 11.783], [3.457, 1.497, 5.447], [0.287, 9.832, 20.666], [3.792, 2.058, 20.874], [7.969, 6.339, 17.684], [8.557, 9.972, 13.364], [5.45, 0.593, 18.299], [7.29, 0.586, 22.254], [5.565, 3.38, 19.14], [7.286, 9.832, 20.667], [4.915, 1.392, 14.385], [9.739, 4.421, 16.566], [2.052, 3.419, 19.066], [5.538, 6.993, 22.685], [7.103, 4.611, 18.551], [3.79, 0.584, 22.253], [8.763, 2.384, 16.859], [7.151, 10.108, 18.585], [9.498, 7.758, 17.439], [2.038, 8.423, 21.15], [9.039, 3.176, 21.17], [9.037, 4.55, 22.639], [2.04, 1.736, 22.69], [8.465, 5.709, 15.218], [5.539, 8.423, 21.15], [8.544, 9.905, 15.38], [0.058, 0.269, 18.615], [5.249, 1.533, 16.407], [5.931, 7.309, 17.094], [3.837, 4.255, 18.442], [3.78, 9.667, 18.255], [7.288, 5.842, 22.264], [3.788, 5.843, 22.264], [5.657, 8.562, 18.973], [9.038, 6.992, 22.685], [5.537, 9.797, 22.617], [6.561, 6.25, 15.412], [2.036, 4.55, 22.639], [5.54, 3.175, 21.171], [2.302, 8.082, 19.006], [9.041, 7.739, 15.489], [1.975, 0.122, 18.435], [0.288, 5.842, 22.263], [4.097, 3.095, 16.854], [3.786, 4.583, 20.685], [0.289, 0.586, 22.253], [7.306, 0.864, 16.137], [9.544, 1.611, 15.032], [7.334, 8.912, 16.906], [0.287, 4.584, 20.683], [5.538, 4.551, 22.638], [7.289, 4.585, 20.684], [5.359, 5.715, 18.156], [0.289, 2.061, 20.874], [9.041, 9.795, 22.618], [2.037, 6.992, 22.683], [2.882, 2.053, 12.86], [3.789, 7.306, 20.868], [0.288, 7.306, 20.866], [9.039, 8.422, 21.15], [0.154, 2.165, 17.733], [8.948, 3.674, 19.01], [2.04, 3.175, 21.17], [9.04, 1.735, 22.692], [7.288, 7.306, 20.867], [7.29, 2.06, 20.876], [8.54, 1.069, 18.504], [7.068, 3.436, 16.938], [0.289, 4.244, 18.4], [5.541, 1.735, 22.692], [2.04, 9.798, 22.618], [2.404, 4.556, 11.929], [9.096, 8.936, 19.033], [3.784, 9.831, 20.665], [1.906, 1.779, 15.853], [7.687, 3.679, 10.507], [0.173, 6.334, 18.504], [5.474, 4.681, 13.604], [2.493, 8.586, 14.972], [4.163, 8.137, 16.868]]}, "structure_after_r2SCAN": {"cell_angstrom": [10.5, 10.5, 28.0], "elements": "Si O O O O Si O Si O O O O O O O O Si O O O O Si Si O Si Si Si Si O O O O O O O O O Si O O O Si Si O O O Si O Si Si Si Si O O Si O O O O O O O Si Si O O Si Si O Si O O O O O O O Hf O O O O O O Hf Hf Hf Hf Hf Hf Hf O O Hf Hf Hf Hf Hf Hf Hf Hf Hf Hf O O O O O Hf O O O Hf O O Hf O O O O O O O O O O O O O Hf O O Hf O O O O O Hf O O O O O Tl Tl O Tl Tl O", "tags": "000001100110010111111111100010001000000110111110011101001001010011111110221112121112121112222121111112212212211121221112221222122211222211122112111111", "positions_angstrom": [[9.438, 1.567, 7.444], [3.667, 6.087, 7.603], [10.252, 8.343, 5.823], [7.912, 2.169, 7.596], [0.241, 3.894, 8.725], [2.168, 6.207, 11.467], [7.491, 0.223, 10.87], [0.986, 3.529, 7.351], [6.335, 0.138, 7.358], [6.692, 5.497, 11.606], [4.973, 9.788, 10.403], [3.45, 8.221, 9.126], [4.907, 9.695, 5.466], [1.327, 2.23, 10.791], [9.073, 8.654, 8.322], [0.582, 3.122, 13.159], [1.876, 6.985, 17.788], [4.013, 0.23, 16.334], [1.539, 6.039, 9.936], [3.956, 9.996, 12.681], [3.202, 7.514, 11.598], [6.267, 6.816, 10.858], [8.734, 0.378, 11.929], [1.19, 7.786, 16.57], [0.11, 5.266, 9.637], [6.342, 1.71, 7.713], [2.511, 9.424, 8.536], [1.383, 8.343, 6.027], [1.015, 6.645, 12.524], [2.467, 2.821, 7.474], [5.47, 8.047, 7.407], [5.261, 2.635, 6.897], [8.811, 1.952, 12.379], [9.355, 0.16, 6.663], [1.267, 4.969, 6.677], [10.402, 2.577, 6.588], [9.43, 6.233, 9.063], [3.481, 10.419, 5.878], [10.253, 1.352, 8.838], [1.794, 10.334, 9.662], [5.205, 6.453, 9.646], [2.72, 5.62, 6.357], [4.332, 1.129, 12.923], [10.014, 5.043, 11.154], [5.891, 1.636, 9.273], [5.638, 7.875, 11.95], [1.844, 3.048, 12.126], [7.583, 8.795, 6.078], [6.082, 9.27, 6.543], [5.94, 0.605, 10.536], [4.345, 8.788, 11.614], [8.899, 7.656, 9.597], [2.229, 6.995, 5.593], [8.968, 6.303, 13.263], [9.071, 9.065, 6.734], [2.196, 9.582, 5.308], [10.139, 9.929, 16.618], [1.453, 8.596, 7.633], [3.56, 4.339, 5.69], [7.352, 7.652, 9.977], [3.37, 10.364, 7.518], [9.683, 7.741, 11.032], [4.518, 7.212, 8.415], [3.714, 2.834, 6.377], [10.147, 0.135, 11.142], [8.603, 3.852, 14.146], [9.956, 6.472, 12.071], [9.564, 2.672, 13.648], [2.722, 5.663, 17.465], [0.637, 0.906, 10.124], [5.35, 1.525, 11.722], [3.457, 1.497, 5.447], [0.481, 9.834, 20.459], [3.986, 2.06, 20.667], [8.188, 6.283, 17.41], [8.572, 9.958, 13.229], [5.638, 0.606, 18.164], [7.484, 0.588, 22.047], [5.759, 3.376, 18.925], [7.48, 9.834, 20.46], [5.083, 1.466, 14.283], [9.933, 4.372, 16.388], [2.254, 3.449, 18.853], [5.732, 6.995, 22.478], [7.29, 4.608, 18.369], [3.984, 0.586, 22.046], [8.959, 2.367, 16.708], [7.349, 10.119, 18.381], [9.7, 7.738, 17.251], [2.232, 8.425, 20.943], [9.233, 3.178, 20.963], [9.231, 4.552, 22.432], [2.234, 1.738, 22.483], [8.558, 5.674, 15.131], [5.733, 8.425, 20.943], [8.702, 9.86, 15.235], [0.255, 0.257, 18.439], [5.461, 1.582, 16.299], [6.071, 7.333, 16.93], [4.032, 4.292, 18.258], [3.967, 9.693, 18.077], [7.482, 5.844, 22.057], [3.982, 5.845, 22.057], [5.852, 8.564, 18.771], [9.232, 6.994, 22.478], [5.731, 9.799, 22.41], [6.653, 6.244, 15.261], [2.23, 4.552, 22.432], [5.734, 3.177, 20.964], [2.488, 8.083, 18.802], [9.224, 7.732, 15.314], [2.173, 0.133, 18.258], [0.482, 5.844, 22.056], [4.293, 3.153, 16.656], [3.98, 4.585, 20.478], [0.483, 0.588, 22.046], [7.486, 0.82, 16.07], [9.68, 1.573, 14.87], [7.514, 8.877, 16.726], [0.481, 4.586, 20.476], [5.732, 4.553, 22.431], [7.483, 4.587, 20.477], [5.574, 5.741, 18.021], [0.483, 2.063, 20.667], [9.235, 9.797, 22.411], [2.231, 6.994, 22.476], [3.007, 2.088, 12.756], [3.983, 7.308, 20.661], [0.482, 7.308, 20.659], [9.233, 8.424, 20.943], [0.353, 2.146, 17.564], [9.132, 3.662, 18.809], [2.234, 3.177, 20.963], [9.234, 1.737, 22.485], [7.482, 7.308, 20.66], [7.484, 2.062, 20.668], [8.752, 1.065, 18.372], [7.258, 3.434, 16.745], [0.475, 4.233, 18.21], [5.735, 1.737, 22.485], [2.234, 9.8, 22.411], [2.479, 4.579, 11.848], [9.277, 8.908, 18.834], [3.978, 9.833, 20.458], [2.124, 1.857, 15.727], [7.705, 3.692, 10.493], [0.405, 6.313, 18.286], [5.369, 4.763, 13.649], [2.573, 8.765, 14.843], [4.325, 8.161, 16.665]]}, "run_times": ["melt and quench of 2 cells with the learned potential PET-MAD, 64 runs (150 atoms): 1,851 to 4,333 s each on 4 vCPUs (AMD EPYC, Intel Xeon).", "r²SCAN relaxation, 127 runs (150 atoms): 107 to 1,980 s each on 16 vCPUs (AMD EPYC, Intel Xeon).", "HSE06 single point, 4 runs (150 atoms): 478 to 861 s each on 16 vCPUs (AMD EPYC, Intel Xeon)."]}